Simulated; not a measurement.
{"formula": "Cr", "space_group": "Im-3m", "property": "the elastic constants, and the bulk, shear and Young's moduli, in a hybrid", "method": {"name": "small strains in a hybrid, starting from the crystal as relaxed in r²SCAN0", "program": "dft", "run_in": "r²SCAN0", "in_general": "The crystal is strained slightly along each independent direction, in the hybrid that relaxed it and its own magnetic order. Each cell's atoms are relaxed on a coarse k-mesh, and r²SCAN's change of stress on a fine one corrects for that, except in a magnetic or correlated insulator, or where a strain nearly closes r²SCAN's gap. The moduli are Hill's means at 0 K. The DFT code relaxes the crystal and each strained cell's atoms, and gives the stresses. Our own scripts combine them and fit the constants."}, "caution": "Some of these results are doubtful; see the notes after them.", "values": {"bulk_modulus_in_GPa": 85, "shear_modulus_in_GPa": 100, "Young's_modulus_in_GPa": 216}, "structure": {"cell": {"a": 3.079}, "sites": [["Cr", "2a", 0, 0, 0]], "relaxed_in": "r²SCAN0", "starting_structure": "a measured one from the Crystallography Open Database"}, "notes_on_the_results": {"notes": ["The DFT code strained the relaxed crystal in r²SCAN0. Its largest moment is 3.38 μB. Its stresses are corrected for a coarse k-mesh by runs of r²SCAN. r²SCAN has next to no gap there, so that correction is rough. With unscreened exchange a metal's shear constants may be further off.", "Elastic constants in GPa (atoms relaxed under strains of about 2%): C₁₁ = 216, C₁₂ = 18.6, C₄₄ = 101.", "A polycrystal, by Hill's mean: bulk modulus 84.5 GPa, shear modulus 100 GPa, Young's modulus 216 GPa, Poisson's ratio 0.07.", "With 2,000 k-points on the coarse mesh in place of 1,458, the bulk and shear moduli are 85.5 and 101 GPa, and single strains' stiffnesses move by up to 2%.", "Held at the hybrid's lattice and not its own, and with its atoms relaxed, r²SCAN gives a bulk modulus of 64.9 GPa and a shear modulus of 91.2 GPa."], "on_the_method": {"caveats": ["The DFT code strained the relaxed crystal in r²SCAN0. Its largest moment is 3.38 μB. Its stresses are corrected for a coarse k-mesh by runs of r²SCAN.", "r²SCAN has next to no gap there, so that correction is rough. With unscreened exchange a metal's shear constants may be further off.", "With 2,000 k-points on the coarse mesh in place of 1,458, the bulk and shear moduli are 85.5 and 101 GPa, and single strains' stiffnesses move by up to 2%."]}}, "run_times": {"this_calculation": ["r²SCAN relaxation in a fixed cell for the elastic constants, 3 runs (2 atoms, 26×26×26 k-mesh, spin-polarised, 1 step): 6 to 31 s each on 16 vCPUs, summing to 51 s.", "r²SCAN0 relaxation in a fixed cell for the elastic constants, 3 runs (2 atoms, 1,458 k-points, spin-polarised, 1 step): 1.8 to 4.0 min each on 16 vCPUs, summing to 8.3 min.", "r²SCAN single point for the elastic constants, 6 runs (2 atoms, spin-polarised): from 2 s (1,458 k-points) to 11 s (26×26×26 k-mesh) on 4 vCPUs (Intel Xeon), summing to 39 s.", "r²SCAN single point for the elastic constants, 2 runs (2 atoms, 26×26×26 k-mesh, spin-polarised): 16 to 17 s each on 16 vCPUs (Intel Xeon).", "r²SCAN0 single point for the elastic constants, 2 runs (2 atoms, 2,000 k-points, spin-polarised): 3.0 to 5.9 min each on 16 vCPUs.", "Together these used 5.0 vCPU-hours."]}}